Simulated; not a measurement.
{"series": "Competing phases: rutile TiO₂ with 1 Ga for Ti and 1 M for Ti in 16 formula units, in the lowest arrangement found, stress-free", "what_changes": "M", "about": "These values are gathered from the members' own records, and the series may have further members that aren't given here. A pair of members is compared in the methods that have both. The methods disagree on it if two put it in opposite orders, each by more than any stated margin, and it's otherwise too close to tell if one is within that margin. Signs are counted likewise. A percentage is null where the mean size is within the margin. Agreement between methods doesn't show that they're right.", "quantities": [{"quantity": "the anatase phase's energy over the rutile one's, in meV per formula unit", "methods_and_checks": ["DFT in VASP at 0 K, in small ordered cells, from structures that the learned potential PET-MAD proposed. Each functional has its own relaxations, but for HSE06, which is on the r²SCAN+rVV10 structures. Of the checks against measurements that bear on such cells, r²SCAN+rVV10 passed none and missed 1, as the members' records say. A doped cell is one arrangement in one shape of cell, either of which can decide the sign of a change. Every method here puts undoped anatase, brookite and α-PbO₂-type TiO₂ below rutile, though all three are measured to lie above it."], "members": [{"member": "P", "r²SCAN+rVV10": -2.9, "PBEsol": -56.7, "LDA": -31.6, "HSE06": -82.2}, {"member": "Sb", "r²SCAN+rVV10": 38.5, "PBEsol": -23.5, "LDA": 7.7, "HSE06": -51.9}, {"member": "Ta", "r²SCAN+rVV10": 14.9, "PBEsol": -45.6, "LDA": -16.1, "HSE06": -76.8}, {"member": "V", "r²SCAN+rVV10": 20.1, "PBEsol": -37.2, "LDA": -9.8, "HSE06": -65.9}], "agreement": {"margin": 1.5, "all methods": {"on_each_member's_sign": {"agree": 1, "disagree": 3}, "on_each_pair's_order": {"agree": 6, "disagree": 0}}, "PBEsol against r²SCAN+rVV10": {"on_each_member's_sign": {"agree": 1, "disagree": 3}, "on_each_pair's_order": {"agree": 6, "disagree": 0}, "mean_difference": -58.4, "mean_absolute_difference_as_percent_of_the_mean_size": 305.8, "mean_absolute_difference_in_changes_between_members_as_percent_of_their_mean_size": 21.5}, "LDA against r²SCAN+rVV10": {"on_each_member's_sign": {"agree": 2, "disagree": 2}, "on_each_pair's_order": {"agree": 6, "disagree": 0}, "mean_difference": -30.1, "mean_absolute_difference_as_percent_of_the_mean_size": 157.6, "mean_absolute_difference_in_changes_between_members_as_percent_of_their_mean_size": 6.0}, "HSE06 against r²SCAN+rVV10": {"on_each_member's_sign": {"agree": 1, "disagree": 3}, "on_each_pair's_order": {"agree": 6, "disagree": 0}, "mean_difference": -86.8, "mean_absolute_difference_as_percent_of_the_mean_size": 454.7, "mean_absolute_difference_in_changes_between_members_as_percent_of_their_mean_size": 32.1}}}, {"quantity": "the α-PbO₂-type phase's energy over the rutile one's, in meV per formula unit", "methods_and_checks": ["DFT in VASP at 0 K, in small ordered cells, from structures that the learned potential PET-MAD proposed. Each functional has its own relaxations, but for HSE06, which is on the r²SCAN+rVV10 structures. Of the checks against measurements that bear on such cells, r²SCAN+rVV10 passed none and missed 1, as the members' records say. A doped cell is one arrangement in one shape of cell, either of which can decide the sign of a change. Every method here puts undoped anatase, brookite and α-PbO₂-type TiO₂ below rutile, though all three are measured to lie above it."], "members": [{"member": "P", "r²SCAN+rVV10": -11.6, "PBEsol": -15.3, "LDA": -43.6, "HSE06": 25.9}, {"member": "Sb", "r²SCAN+rVV10": -13.5, "PBEsol": -11.1, "LDA": -17.3, "HSE06": 4.5}, {"member": "Ta", "r²SCAN+rVV10": -24.1, "PBEsol": -20.8, "LDA": -27.1, "HSE06": -7.3}, {"member": "V", "r²SCAN+rVV10": -29.4, "PBEsol": -22.9, "LDA": -30.9, "HSE06": -9.1}], "agreement": {"margin": 1.5, "all methods": {"on_each_member's_sign": {"agree": 2, "disagree": 2}, "on_each_pair's_order": {"agree": 3, "disagree": 3}}, "PBEsol against r²SCAN+rVV10": {"on_each_member's_sign": {"agree": 4, "disagree": 0}, "on_each_pair's_order": {"agree": 5, "disagree": 1}, "mean_difference": 2.12, "mean_absolute_difference_as_percent_of_the_mean_size": 20.2, "mean_absolute_difference_in_changes_between_members_as_percent_of_their_mean_size": 49.2}, "LDA against r²SCAN+rVV10": {"on_each_member's_sign": {"agree": 4, "disagree": 0}, "on_each_pair's_order": {"agree": 3, "disagree": 3}, "mean_difference": -10.1, "mean_absolute_difference_as_percent_of_the_mean_size": 51.3, "mean_absolute_difference_in_changes_between_members_as_percent_of_their_mean_size": 144.2}, "HSE06 against r²SCAN+rVV10": {"on_each_member's_sign": {"agree": 2, "disagree": 2}, "on_each_pair's_order": {"agree": 6, "disagree": 0}, "mean_difference": 23.1, "mean_absolute_difference_as_percent_of_the_mean_size": 117.8, "mean_absolute_difference_in_changes_between_members_as_percent_of_their_mean_size": 100.6}}}]}